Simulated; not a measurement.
{"formula": "SrZnGe", "space_group": "P6_3/mmc", "property": "optical response and colour of a metal", "method": {"name": "r²SCAN", "program": "dft", "known_error": "In our tests on 21 metals, its reflectance near 633 nm missed the measured one by 4 percentage points in the median, but by 19 to 28 in copper, TiN and AuAl₂, and in an earlier test by 38 in VN."}, "notes": ["The spectrum is that of independent particles, without local fields or spin–orbit coupling. The free electrons' damping isn't calculated, but taken as 0.1 eV. The transitions between bands are smeared by 0.1 eV, and their lifetimes, which would smooth peaks and dips, are left out.", "A reflectance is a flat surface's at normal incidence, and the colour is that of its mirror reflection in daylight. They and ε are means over polarisations. The film is free-standing and has that mean ε, and the sunlight is AM1.5G. The sphere is far smaller than the wavelength, and a value for a range is a mean over photon energy. The dip is the lowest clear local minimum from 390 to 750 nm, and its place is only rough."], "caution": "Some of these results are doubtful; see the notes after them.", "structure": {"cell": {"a": 4.339, "c": 8.992}, "sites": [["Sr", "2a", 0, 0, 0], ["Zn", "2c", "1/3", "2/3", 0.25], ["Ge", "2d", "1/3", "2/3", 0.75]], "relaxed_in": "r²SCAN", "starting_structure": "a calculated one from the Open Quantum Materials Database"}, "values": {"unscreened_plasma_energy_of_free_electrons_eV": null, "polarisation_of_plasmon_and_onset": "none, as they are those of the mean ε", "lowest_plasmon_eV": null, "interband_onset_eV": null, "reflectance_percent": {"450 nm": 42, "550 nm": 54, "633 nm": 54, "650 nm": 53}, "permittivity_at_633_nm": {"ε1": 9.1, "ε2": 27}, "dip_in_reflectance": {"wavelength_nm": 410, "reflectance_percent": 34}, "interband_ε2": {"0.5 eV": 5.2, "0.75 eV": 0.89, "1 eV": 0.19, "1.25 eV": 14, "1.5 eV": 22, "2 eV": 27, "3 eV": 8.4, "5 eV": 6.1}, "colour_CIELAB": {"L*": 78, "a*": -4, "b*": 11, "C*": 12}, "sunlight_absorbed_by_an_opaque_piece_percent": 53, "daylight_through_a_10_nm_film_percent": 21, "width_of_hyperbolic_range_eV": 0.0, "absorption_of_a_small_sphere_in_water_um2_per_um3": {"400 to 700 nm": 16, "700 to 1350 nm": 2.4}, "mean_interband_ε2_from_800_to_2500_nm": 8.1}, "ground_state": {"method": "r²SCAN", "program": "dft", "energy_above_hull_meV_per_atom": 0, "magnetic_order": "none"}, "notes_on_the_results": {"notes": ["In this method it is a semimetal, whose few free carriers depend on how the Fermi level is smeared. Their plasma energy comes out about 1.4 eV (1.6 across c and 0.8 along c), which is too rough to count as a value, and the plasmon gets none either.", "Up to 8 eV, the mean ε₂ of the transitions between bands has local peaks of 25 at 1.4 eV, 27 at 2.0 eV and 14 at 3.4 eV. It is already over 1 at 0.3 eV, the lowest energy that is looked at, so no onset is given. But it falls under 1 higher up. Counting only energies below 5 eV, it stays there longest from 0.74 eV, and that stretch ends at 1.09 eV.", "At 633 nm, by axis, ε is 11 + 33i across c and 4.5 + 16i along c. Depending on the polarisation, it reflects 58% across c and 46% along c, a contrast of 12 points.", "Between 0.5 and 5 eV, a small sphere of it in water absorbs with its most prominent peak at 2.92 eV, where its cross-section for each volume is 25 μm² per μm³ and ε is −0.20 + 9.9i for the polarisation that absorbs most. By 5 eV that cross-section has risen further, to 86. The sphere's plasmon needs ε₁ near −3.5 and a small ε₂.", "From 3.44 eV to 5.51 eV, ε₁ is negative for one polarisation and positive for another, and that is the widest of several such stretches. But to count as hyperbolic it has to be larger in size than ε₂ in both, and no such range is 0.05 eV wide. Within that stretch it comes nearest at 4.41 eV, where ε is −5.2 + 7.6i across c and 5.0 + 7.3i along c.", "The remaining notes are on the crystal's structure and ground state.", "Learned potentials relaxed some other structures of this formula and put them higher, and DFT didn't calculate them, so one may still be lower."]}, "run_times": {"this_property": ["r²SCAN single point with independent-particle optics (6 atoms, 500 k-points, 52 empty bands): 11 min on 4 vCPUs (AMD EPYC)."]}}